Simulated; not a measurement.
{"formula": "LaPtIn6", "space_group": "P4/mmm", "property": "Bader charges", "method": {"name": "r²SCAN, with Bader's analysis of the density", "program": "our DFT code", "known_error": "In our tests on over 100 crystals, our DFT code's and VASP's mean charges of an element differed by 0.01 e in the median, and by about 0.3 e at most, in perchlorates, where our DFT code's match a calculation with all the electrons."}, "notes": ["Sites are numbered by element in the order of the structure's list, and are given only where an element's atoms differ by 0.05 e or more.", "A Bader charge is not an oxidation state: in a salt it's usually smaller, and in an alloy it also counts how the atoms share the space.", "Our own script averages the atoms' charges, and gives any maximum of the density on a bond between two like atoms of a non-metal or metalloid to those atoms.", "Electrons between the atoms, as in an electride, count as an atom's unless the density has a maximum there.", "The values leave out spin–orbit coupling."], "structure": {"cell": {"a": 4.684, "c": 9.189}, "sites": [["La", "1a", 0, 0, 0], ["Pt", "1b", 0, 0, 0.5], ["In", "2h", 0.5, 0.5, 0.1466], ["In", "4i", 0, 0.5, 0.3352]], "relaxed_in": "r²SCAN", "starting_structure": "a calculated one from the Alexandria database"}, "values": {"mean_charges_e": {"La": 1.45, "Pt": -1.33, "In": -0.02}, "charges_of_unlike_sites_e": {"In1": -0.6, "In2": 0.27}, "mean_basin_volumes_Å3": {"La": 27.1, "Pt": 25.6, "In": 24.8}}, "ground_state": {"method": "r²SCAN", "program": "our DFT code", "energy_above_hull_meV_per_atom": 48, "magnetic_order": "none"}, "run_times": {"this_property": ["Our DFT code, r²SCAN single point with Bader charges (8 atoms, 432 k-points): 28 s on 4 vCPUs (Intel Xeon)."]}}